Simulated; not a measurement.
{"film": "amorphous SiO₂", "guest": "Mn", "charge": "+1", "method": "Plane-wave PAW DFT in our DFT code, at Γ, in fixed periodic cells with one added atom of the guest. Many starts were proposed by a learned potential, and r²SCAN found every structure here, with a cutoff of 330 eV, coarse grids and a held total spin. Energies are single points at those structures, with a free spin and the program's search for lower electronic states, in r²SCAN, r²SCAN+rVV10 and PBEsol at 570 eV, and in HSE06 and DD-PBE0 at 510 eV. (The cutoffs are smooth, and the program's warnings quote their upper ends, 10% higher.) Another method may prefer another site, spin or path than r²SCAN's. DD-PBE0 is PBE0 with 1/ε∞ of exact exchange, here 0.47. A full shell with a wide gap was tested for a magnetic state only in r²SCAN. There is no spin–orbit coupling, and no thermal or zero-point term. A cell's highest filled and lowest empty Kohn–Sham levels are given where they lie at the guest, shifted for its images, which can put them outside the gap.", "cells": "The film is modelled by 6 periodic cells, with no surface, which were chosen from 12 for a low energy, a wide gap and few dangling bonds. First the learned potential PET-MAD-S 1.6 quenched them from the melt at a median rate of about 80 K/ps, with springs to keep hot anions from pairing. r²SCAN, in an earlier build of our DFT code, then aged each by keeping whichever of over 100 local disturbances lowered it, and r²SCAN+rVV10 relaxed it to zero stress. This record uses 4 of them.", "check_against_measurements": "This missed its check. In SiO₂, r²SCAN's barriers of Na⁺ and Cu⁺ are 32% and 19% under those from transit times in thermal oxide: 0.66 eV (Stagg, Appl. Phys. Lett., 1977) and 0.93 ± 0.2 eV (Shacham-Diamand et al., J. Electrochem. Soc., 1993, where the charge is our assumption). Ag⁺'s and Cs⁺'s are 56% and 35% under measurements that may include an ion's injection or its release from a trap.", "known_errors": "Cells' barriers scatter by a median 21% of their mean. A missed chain leaves a barrier too high, and a missed site too low. Searched twice as hard from another seed, 11 barriers under 2.8 eV moved by a mean of 7% (37% at worst). Higher ones are usually too high: 11 moved by a mean of 12% (39% at worst), mostly downwards. The RPA, at r²SCAN's structures, differed from 113 full shells' barriers by a mean of 4%, and VASP's r²SCAN from 14 barriers by 1%. In cells four times as large, 9 barriers at charge +1 moved by a mean of 1.4%, and 3 other saddles weren't found again. Real films have rarer and deeper traps, and other defects, than a few small cells do.", "film_alone": {"atoms_in_a_cell": {"O": 72, "Si": 36}, "density_g_per_cm3": 2.24, "r²SCAN_permittivity_at_Γ_as_a_median_of_three_cells": {"static": 3.82, "optical": 2.14}, "gap_at_Γ_eV": {"r²SCAN": 6.39, "r²SCAN+rVV10": 6.27, "PBEsol": 5.66, "HSE06": 7.5, "DD-PBE0": 10.58}}, "definitions": "A cell's barrier is the highest top on the lowest chain of hops found that takes the guest from its lowest site to a site at least 10 Å away, and counts from the lowest site. The search, in r²SCAN, pulled the guest from the low sites in many directions, ran elastic bands between some of them, converged the saddles that mattered, and relaxed to both sides of each. The other methods were run only at the first site and r²SCAN's one or two highest tops, so they can miss their own highest. It's that atom's own barrier, with no field and no other defect. The charge is the whole cell's, and the barrier has no correction for its images. The film's strain energy is that of its atoms as they stand, with the guest taken away, over the untouched film. Its lasting change compares the last site with the first, each emptied and relaxed. Two of the film's atoms count as bonded up to 0.33 Å over their covalent radii's sum, unless both are Si, Ge, B or P and they share two or more N, O or C neighbours. A bond is listed as broken or made only if their distance also changes by over 0.5 Å, and a metal's contacts with metals, Si or Ge aren't listed.", "this_charge's_mean_energy_over_the_stablest_at_mid-gap_eV": {"r²SCAN": 0.0, "HSE06": 0.23}, "mean_barrier_eV": {"r²SCAN": 0.65, "r²SCAN+rVV10": 0.65, "PBEsol": 0.52, "HSE06": 0.62, "DD-PBE0": 0.65}, "methods_spread_percent_of_r²SCAN's": 20, "methods_agree_on_the_cells'_order": false, "rates": {"about": "log₁₀ of the rate a second of such a move, from each method's mean barrier, with an assumed prefactor of 10¹³ a second, no field, and the film and the charge unchanged. An error of 0.2 eV is 1.5 powers of ten at 400 °C.", "100 °C": {"r²SCAN": 4.2, "r²SCAN+rVV10": 4.2, "PBEsol": 6.0, "HSE06": 4.6, "DD-PBE0": 4.2, "r²SCAN's_slowest_and_fastest_cells": [2.4, 8.2]}, "400 °C": {"r²SCAN": 8.1, "r²SCAN+rVV10": 8.1, "PBEsol": 9.1, "HSE06": 8.4, "DD-PBE0": 8.1, "r²SCAN's_slowest_and_fastest_cells": [7.1, 10.3]}}, "by_cell": {"cell 1": {"search": "165 pulls and 9 bands met 42 sites and 11 converged saddles, in 5,570 force calls, until nothing was left to try.", "barrier_eV": {"r²SCAN": 0.7, "r²SCAN+rVV10": 0.71, "PBEsol": 0.6, "HSE06": 0.65, "DD-PBE0": 0.67}, "r²SCAN": {"lowest_site": {"film's_bonds_changed": "none", "neighbours_Å": "O 2.21, O 2.34, O 2.35", "guest's_Bader_charge_e": 0.93, "cell's_moment_μB": 6.0, "guest's_Hirshfeld_moment_μB": 5.49, "highest_filled_level": {"over_the_film's_valence_edge_eV": 2.51, "share_on_the_guest": 0.66}, "lowest_empty_level": {"over_the_film's_valence_edge_eV": 4.22, "share_on_the_guest": 0.89}, "film's_strain_energy_eV": 0.56, "atoms_within_3.6_Å_of_the_guest_xyz": "O 1.11 -1.91 0.02; O 1.76 0.93 1.23; O 1.52 -0.29 -1.77; Si 1.90 -1.87 -1.44; O -0.51 2.35 1.86; Si 1.09 2.38 1.73; Si 0.63 -3.00 1.18; O 0.00 1.42 -3.02; Si 1.54 0.96 -2.85; O 0.29 -2.24 2.55"}, "highest_top": {"distance_from_the_lowest_site_Å": 3.0, "film's_bonds_changed_since_then": "none", "neighbours_Å": "O 2.31, O 2.47, O 2.54, O 2.58", "guest's_Bader_charge_e": 0.97, "cell's_moment_μB": 6.0, "guest's_Hirshfeld_moment_μB": 5.45, "highest_filled_level": {"over_the_film's_valence_edge_eV": 2.51, "share_on_the_guest": 0.6}, "lowest_empty_level": {"over_the_film's_valence_edge_eV": 3.8, "share_on_the_guest": 0.91}, "film's_strain_energy_eV": 0.57, "atoms_within_3.6_Å_of_the_guest_xyz": "O -0.43 0.91 2.08; O -2.35 0.24 0.71; O -1.84 0.42 -1.70; O 0.32 -1.56 -2.02; O 2.35 0.16 -1.79; Si -1.90 0.21 2.27; Si 1.18 -0.38 -2.76; Si -3.12 0.18 -0.72; O 0.17 0.79 -3.23; Si 0.64 1.98 2.71; O -1.79 -1.36 2.64; Si -1.30 1.39 -2.92; O 1.27 2.94 1.54"}, "hops": [{"top_eV": 0.7, "neighbours_at_the_top_Å": "O 2.31, O 2.47, O 2.54, O 2.58", "next_site_eV": 0.19, "neighbours_there_Å": "O 2.20, O 2.33", "guest_moves_Å": 7.0, "film's_largest_move_Å": 0.3, "lesser_sites_passed": 1}, {"top_eV": 0.38, "neighbours_at_the_top_Å": "O 2.54, O 2.64", "next_site_eV": 0.14, "neighbours_there_Å": "O 2.33, O 2.41, O 2.45", "guest_moves_Å": 2.0, "film's_largest_move_Å": 0.2}, {"top_eV": 0.36, "neighbours_at_the_top_Å": "O 2.23", "next_site_eV": 0.22, "neighbours_there_Å": "O 2.31, O 2.36", "guest_moves_Å": 2.3, "film's_largest_move_Å": 0.2}, {"top_eV": 0.48, "neighbours_at_the_top_Å": "O 2.30", "next_site_eV": 0.03, "neighbours_there_Å": "O 2.29, O 2.35, O 2.53", "guest_moves_Å": 4.2, "film's_largest_move_Å": 0.2, "lesser_sites_passed": 2}], "film's_bonds_changed_at_the_end": "none", "lasting_change_in_the_film_eV": 0.0}}, "cell 2": {"search": "220 pulls and 5 bands met 38 sites and 8 converged saddles, in 4,615 force calls, of which the last 3,650 gained little or nothing.", "barrier_eV": {"r²SCAN": 0.78, "r²SCAN+rVV10": 0.77, "PBEsol": 0.53, "HSE06": 0.76, "DD-PBE0": 0.79}, "r²SCAN": {"lowest_site": {"film's_bonds_changed": "none", "neighbours_Å": "O 2.23, O 2.32", "guest's_Bader_charge_e": 0.93, "cell's_moment_μB": 6.0, "guest's_Hirshfeld_moment_μB": 5.55, "highest_filled_level": {"over_the_film's_valence_edge_eV": 2.22, "share_on_the_guest": 0.7}, "lowest_empty_level": {"over_the_film's_valence_edge_eV": 4.05, "share_on_the_guest": 0.93}, "film's_strain_energy_eV": 0.54, "atoms_within_3.6_Å_of_the_guest_xyz": "O -1.67 0.89 1.19; O -0.65 0.94 -2.02; O 0.37 2.30 1.26; O -2.45 -0.73 -1.26; O 1.05 2.74 -1.10; Si -0.99 2.12 2.09; Si -2.04 0.17 -2.54; Si -0.02 2.46 -2.28; O 2.16 -1.94 -1.80; Si 1.44 3.19 0.40; Si -3.17 0.31 1.58; O -3.18 -1.23 1.13"}, "highest_top": {"distance_from_the_lowest_site_Å": 2.6, "film's_bonds_changed_since_then": "none", "neighbours_Å": "O 2.20, O 2.33, O 2.46", "guest's_Bader_charge_e": 0.99, "cell's_moment_μB": 6.0, "guest's_Hirshfeld_moment_μB": 5.41, "highest_filled_level": {"over_the_film's_valence_edge_eV": 2.77, "share_on_the_guest": 0.57}, "lowest_empty_level": {"over_the_film's_valence_edge_eV": 3.9, "share_on_the_guest": 0.86}, "film's_strain_energy_eV": 0.54, "atoms_within_3.6_Å_of_the_guest_xyz": "O 0.67 -2.09 0.20; O 2.32 -0.19 0.16; O -2.28 0.90 -0.08; Si 2.32 -1.84 -0.01; Si -1.70 2.44 -0.20; O -0.65 2.74 0.99; O -0.86 2.58 -1.58; O -1.70 -2.66 -0.82; Si -0.44 -3.30 -0.05; Si 3.23 1.19 0.16; O 2.47 2.35 -0.69"}, "hops": [{"top_eV": 0.78, "neighbours_at_the_top_Å": "O 2.20, O 2.33, O 2.46", "next_site_eV": 0.24, "neighbours_there_Å": "O 2.29, O 2.57", "guest_moves_Å": 5.4, "film's_largest_move_Å": 0.3, "lesser_sites_passed": 1}, {"top_eV": 0.46, "neighbours_at_the_top_Å": "O 2.38, O 2.53, O 2.58, O 2.64", "next_site_eV": 0.18, "neighbours_there_Å": "O 2.35, O 2.36, O 2.62", "guest_moves_Å": 4.3, "film's_largest_move_Å": 0.4, "lesser_sites_passed": 1}, {"top_eV": 0.3, "neighbours_at_the_top_Å": "O 2.17", "next_site_eV": 0.0, "neighbours_there_Å": "O 2.23, O 2.32", "guest_moves_Å": 2.6, "film's_largest_move_Å": 0.2}], "film's_bonds_changed_at_the_end": "none", "lasting_change_in_the_film_eV": 0.0}}, "cell 3": {"search": "217 pulls and 12 bands met 42 sites and 12 converged saddles, in 5,914 force calls, of which the last 3,813 gained little or nothing.", "barrier_eV": {"r²SCAN": 0.75, "r²SCAN+rVV10": 0.75, "PBEsol": 0.63, "HSE06": 0.69, "DD-PBE0": 0.75}, "r²SCAN": {"lowest_site": {"film's_bonds_changed": "none", "neighbours_Å": "O 2.25, O 2.37", "guest's_Bader_charge_e": 0.95, "cell's_moment_μB": 6.0, "guest's_Hirshfeld_moment_μB": 5.52, "highest_filled_level": {"over_the_film's_valence_edge_eV": 2.48, "share_on_the_guest": 0.65}, "lowest_empty_level": {"over_the_film's_valence_edge_eV": 4.14, "share_on_the_guest": 0.92}, "film's_strain_energy_eV": 0.47, "atoms_within_3.6_Å_of_the_guest_xyz": "O -2.07 -0.54 0.71; O -0.84 1.22 -1.84; O 0.50 2.55 0.68; O 1.70 0.80 2.06; Si 0.44 2.01 -2.54; O 1.73 1.04 -2.58; Si 1.80 2.35 1.66; Si -2.41 -0.37 2.36; Si -3.22 -1.01 -0.43; O -2.89 -0.27 -1.78; O -1.18 0.24 3.22; Si -2.18 0.78 -2.75"}, "highest_top": {"distance_from_the_lowest_site_Å": 6.0, "film's_bonds_changed_since_then": "none", "neighbours_Å": "O 2.27, O 2.38, O 2.63", "guest's_Bader_charge_e": 0.98, "cell's_moment_μB": 6.0, "guest's_Hirshfeld_moment_μB": 5.45, "highest_filled_level": {"over_the_film's_valence_edge_eV": 2.57, "share_on_the_guest": 0.59}, "lowest_empty_level": {"over_the_film's_valence_edge_eV": 3.94, "share_on_the_guest": 0.92}, "film's_strain_energy_eV": 0.52, "atoms_within_3.6_Å_of_the_guest_xyz": "O 1.72 -1.34 0.62; O 1.21 0.86 1.86; O -1.14 2.32 -0.52; O -2.11 0.14 -1.73; Si 2.29 -0.41 1.86; Si -2.49 1.45 -0.88; O 0.97 -2.66 -1.55; O -1.22 0.91 2.90; Si 1.80 -2.83 -0.17; O -3.20 0.96 0.49; Si 0.24 1.63 3.01"}, "hops": [{"top_eV": 0.55, "neighbours_at_the_top_Å": "O 2.23, O 2.27, O 2.33", "next_site_eV": 0.25, "neighbours_there_Å": "O 2.28, O 2.34, O 2.42", "guest_moves_Å": 2.7, "film's_largest_move_Å": 0.3}, {"top_eV": 0.34, "neighbours_at_the_top_Å": "O 2.26, O 2.27", "next_site_eV": 0.2, "neighbours_there_Å": "O 2.47, O 2.47", "guest_moves_Å": 2.8, "film's_largest_move_Å": 0.3, "lesser_sites_passed": 1}, {"top_eV": 0.75, "neighbours_at_the_top_Å": "O 2.27, O 2.38, O 2.63", "next_site_eV": 0.27, "neighbours_there_Å": "O 2.22, O 2.35", "guest_moves_Å": 4.3, "film's_largest_move_Å": 0.1, "lesser_sites_passed": 1}, {"top_eV": 0.41, "neighbours_at_the_top_Å": "O 2.35, O 2.43", "next_site_eV": 0.06, "neighbours_there_Å": "O 2.33, O 2.35, O 2.49", "guest_moves_Å": 3.1, "film's_largest_move_Å": 0.2}, {"top_eV": 0.35, "neighbours_at_the_top_Å": "O 2.43, O 2.51", "next_site_eV": 0.1, "neighbours_there_Å": "O 2.32, O 2.34, O 2.57", "guest_moves_Å": 3.9, "film's_largest_move_Å": 0.4}], "film's_bonds_changed_at_the_end": "none", "lasting_change_in_the_film_eV": 0.0}}, "cell 4": {"search": "202 pulls and 9 bands met 39 sites and 16 converged saddles, in 5,407 force calls, of which the last 3,650 gained little or nothing.", "barrier_eV": {"r²SCAN": 0.35, "r²SCAN+rVV10": 0.35, "PBEsol": 0.32, "HSE06": 0.37, "DD-PBE0": 0.39}, "r²SCAN": {"lowest_site": {"film's_bonds_changed": "none", "neighbours_Å": "O 2.27, O 2.37", "guest's_Bader_charge_e": 0.95, "cell's_moment_μB": 6.0, "guest's_Hirshfeld_moment_μB": 5.61, "highest_filled_level": {"over_the_film's_valence_edge_eV": 1.83, "share_on_the_guest": 0.7}, "lowest_empty_level": {"over_the_film's_valence_edge_eV": 3.85, "share_on_the_guest": 0.95}, "film's_strain_energy_eV": 0.46, "atoms_within_3.6_Å_of_the_guest_xyz": "O -0.93 1.59 1.33; O -1.84 1.18 -0.91; O -0.17 -2.07 2.13; Si -2.11 2.19 0.35; O 2.70 1.21 1.43; O -2.01 -0.61 -2.71; O 0.67 1.20 3.21; Si -0.87 1.61 2.99; Si -2.49 0.89 -2.40"}, "highest_top": {"distance_from_the_lowest_site_Å": 10.1, "film's_bonds_changed_since_then": "none", "neighbours_Å": "O 2.41, O 2.57", "guest's_Bader_charge_e": 0.95, "cell's_moment_μB": 6.0, "guest's_Hirshfeld_moment_μB": 5.58, "highest_filled_level": {"over_the_film's_valence_edge_eV": 1.95, "share_on_the_guest": 0.68}, "lowest_empty_level": {"over_the_film's_valence_edge_eV": 3.72, "share_on_the_guest": 0.93}, "film's_strain_energy_eV": 0.46, "atoms_within_3.6_Å_of_the_guest_xyz": "O 0.64 1.74 -1.54; O -2.12 -1.19 -0.84; O 2.07 -0.30 -1.85; O 0.36 2.78 0.73; O -2.77 1.13 0.04; O -0.58 -2.99 0.19; Si -0.01 3.08 -0.80; Si -1.42 -2.62 -1.17; Si 2.23 1.34 -1.90; O -0.54 -2.32 -2.48; Si -3.41 -0.28 -0.46"}, "hops": [{"top_eV": 0.28, "neighbours_at_the_top_Å": "O 2.14", "next_site_eV": 0.02, "neighbours_there_Å": "O 2.35, O 2.35, O 2.40", "guest_moves_Å": 4.5, "film's_largest_move_Å": 0.1, "lesser_sites_passed": 1}, {"top_eV": 0.32, "neighbours_at_the_top_Å": "O 2.25", "next_site_eV": 0.26, "neighbours_there_Å": "O 2.24, O 2.39", "guest_moves_Å": 4.3, "film's_largest_move_Å": 0.2, "lesser_sites_passed": 1}, {"top_eV": 0.35, "neighbours_at_the_top_Å": "O 2.41, O 2.57", "next_site_eV": 0.18, "neighbours_there_Å": "O 2.39, O 2.45, O 2.60", "guest_moves_Å": 4.3, "film's_largest_move_Å": 0.2, "lesser_sites_passed": 1}], "film's_bonds_changed_at_the_end": "none", "lasting_change_in_the_film_eV": 0.0}}}, "doubts": ["Some of these results are doubtful; see the notes after them."], "notes_on_the_results": {"doubts": ["At the highest top in cell 2, the state in PBEsol has a moment of about 4 μB, but the structure was found with 6.", "At the highest top in cell 2, the program questions the state or energy in PBEsol (changed_orbitals)."]}, "run_times": ["further relaxations at one charge, in r²SCAN at the searches' cutoff, in our DFT code, 4 runs (109 atoms): 94 to 144 s each on one H200.", "a stretch of the search for hops, in r²SCAN at the searches' cutoff, in our DFT code, 4 runs (109 atoms): 833 to 1,023 s each on one H200.", "bands that could complete a lower chain, in r²SCAN at the searches' cutoff, in our DFT code, 2 runs (109 atoms): 33 to 48 s each on one H100.", "single points in r²SCAN, with the search for lower states, in our DFT code, 10 runs (108 to 109 atoms): 54 to 553 s each on 8 vCPUs (AMD EPYC).", "single points in r²SCAN, then r²SCAN+rVV10, then PBEsol, with the search for lower states, in our DFT code, 10 runs (109 atoms): 112 to 235 s each on 8 vCPUs (AMD EPYC).", "single points in HSE06, then DD-PBE0, with the search for lower states, in our DFT code, 10 runs (109 atoms): 29 to 67 s each on one H200.", "relaxations of the film with the guest taken out, in r²SCAN at the searches' cutoff, in our DFT code, 4 runs (108 atoms): 117 to 138 s each on 4 vCPUs (AMD EPYC)."]}